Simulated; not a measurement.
{"formula": "Ti6ZnSn", "space_group": "P-6m2", "property": "orbital make-up of the electronic states", "method": {"name": "r²SCAN, with Löwdin's projections of the states", "program": "our DFT code", "known_error": "In our tests on 61 crystals, our DFT code and VASP agreed within 0.05 eV on a centre and 1 point on a share nine times in ten, but another choice of orbitals often changes a share by 10 to 60% of itself, and typically moves a centre by 0.1 eV, or by 0.3 for an early metal's d and 0.7 for a metal's p."}, "notes": ["Our DFT code projects the states on free atoms' orbitals, made orthogonal by Löwdin's method, and our own script averages over energy, so counts and shares are approximate.", "A shell's centre is the mean energy of the middle 80% of its filled states, over all its element's atoms, and its marks are the means around their 10% and 90% points. Its count includes its share of the bonds, so a formally empty shell has one too.", "In our tests against measurement (in arXiv:1505.05245 and arXiv:2007.11150), r²SCAN put the d states of Zn and Cd 1.6 to 3.2 eV too high.", "Energies are from the Fermi level, and states are counted down to −17 eV. A shell may have gaps between its marks, so its centre is a mean and needn't be a level. Weight in a distant band can pull a mark far out, and the centre too.", "Densities of states are of both spins, and are converged to about 5%, except beside narrow peaks and in dips. Those at the Fermi level are averaged over about 0.1 eV, so beside a steep edge they take in its tail.", "The rest of the states lies in shells that aren't named, such as most elements' outer s, or in no orbital, as between the atoms. Most metals' empty p shells aren't projected on, so their neighbours' counts and shares take in part of that weight.", "These states are calculated without spin–orbit coupling, which would split Sn 5p."], "caution": "The crystal's structure or ground state is in some doubt; see the notes after the results.", "structure": {"cell": {"a": 5.79, "c": 4.725}, "sites": [["Ti", "3j", 0.4999, 0.5001, 0], ["Ti", "3k", 0.8354, 0.1646, 0.5], ["Zn", "1a", 0, 0, 0], ["Sn", "1d", "1/3", "2/3", 0.5]], "relaxed_in": "r²SCAN", "starting_structure": "a calculated one from the Alexandria database"}, "values": {"filled_shells": {"Ti 3d": {"electrons_per_atom": 3.0, "centre_eV": -1.19, "lower_mark_eV": -3.3, "upper_mark_eV": -0.3}, "Zn 3d": {"electrons_per_atom": 9.9, "centre_eV": -6.88, "lower_mark_eV": -6.9, "upper_mark_eV": -6.8}, "Sn 5s": {"electrons_per_atom": 1.3, "centre_eV": -8.41, "lower_mark_eV": -9.0, "upper_mark_eV": -5.2}, "Sn 5p": {"electrons_per_atom": 3.3, "centre_eV": -3.2, "lower_mark_eV": -4.9, "upper_mark_eV": -1.4}}, "states_at_the_fermi_level_per_eV_per_atom": 0.44, "mean_states_per_eV_per_atom_in_ranges_from_the_fermi_level": {"−1.5 to 0 eV": 1.14, "−0.3 to 0 eV": 1.08, "0 to 0.3 eV": 0.52, "0 to 1.5 eV": 1.07}, "shares_at_the_fermi_level_percent": {"Ti 3d": 88, "Sn 5p": 2, "the rest": 9}, "states_at_the_fermi_level_per_eV_per_atom_of_its_element": {"Ti 3d": 0.51, "Zn 3d": 0.013, "Sn 5s": 0.004, "Sn 5p": 0.057}}, "ground_state": {"method": "r²SCAN", "program": "our DFT code", "energy_above_hull_meV_per_atom": 30, "magnetic_order": "ferrimagnetic", "kind_of_order_is_decided_in_this_method": false}, "notes_on_the_results": {"notes": ["Within 1.5 eV of the Fermi level the density of states, per eV and atom and averaged over about 0.1 eV, is highest (1.90) at +0.70 eV. It stays above half of that from +0.28 to +0.97 eV. Within 1.5 eV of the Fermi level it is lowest (0.37) at +0.05 eV.", "The remaining notes are on the crystal's structure and ground state.", "DFT often gives a metal weak moments that the real one lacks, so this one's may not be real."]}, "run_times": {"this_property": ["Our DFT code, r²SCAN single point with density of states (8 atoms, 392 k-points, 2,366-point k-mesh for the density of states, spin-polarised): 34 s on 16 vCPUs (Intel Xeon)."]}}